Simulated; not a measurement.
{"material": "amorphous SiO₂/largely crystalline HfO₂ with an oxide layer of 50% Mg and 50% Nb, at 10.9×10¹⁴ cations/cm²", "family": "thinner and thicker dipole layers between amorphous silica and largely crystalline hafnia", "design": {"dopant": "Mg", "codopant": "Nb", "share": 50, "cations": 12}, "added_cations_1e14_per_cm2": {"Mg": 5.44, "Nb": 5.44}, "method": "Learned potentials made this structure. NEP89 quenched the two films, and PET-MAD relaxed them, and then, with every mass set to 25 u, melted the middle of the stack at 5000 K, held it at 3200 K for 4.5 ps, cooled it to 1400 K in 9 ps and then to 100 K, and relaxed it. r²SCAN at 500 eV (PAW, Γ point, dipole correction) then relaxed it for up to 12 steps, towards 0.12 eV/Å. Atoms tagged 0 stayed where the potentials put them, and those tagged 2 moved as one body. The undoped stacks' and crystalline oxides' values were calculated beforehand in the DFT code, with the same PAW files. A threshold shift is the vacuum step of a blank, which is the same stack with a layer of HfO₂, less this stack's. The blank's layer has as many cations as this one. What HSE06 adds to the blank is taken from a blank with eight. No cell was tested for whether bonds still join the silica to the hafnia.", "check_against_measurements": "At this dose the method failed its check. With La, Al and Y, mean shifts from the blank were 0.37 V off, where predicting no shift gives 0.29, though the three came out in the measured order. From the stack with no layer, which wasn't the check's zero, they were 0.20 V off. The measured values were interpolated or scaled from other doses, and the other elements and quantities are unchecked at this one. Measured with Mg alone, in other stacks: −0.2 V (Ritzenthaler et al., ICICDT 2015) and −0.5 V (Sato et al., VLSI Symposium 2008), both at unknown doses. No measured shift was compared for Nb.", "limits": "There is no silicon channel, gate metal or fixed charge, and the layer was put at the interface by hand. The potentials have no explicit long-range electrostatics. PET-MAD's energies favour large dipoles more than r²SCAN's do, so it probably exaggerates differences between layers. The slab's free faces can set its gap. The melt's height is fixed by an assumed volume for each oxide, which the added thickness mostly repeats.", "note": "This is one small glass. Its step scatters from glass to glass by 0.6 to 1.2 V, depending on the layer, so only the mean of many is a prediction. A state's shares are as the DFT code divides it among the atoms, and another division would give other shares.", "zero_of_the_shifts": "The blank only adds HfO₂ to HfO₂, which should shift nothing, yet its vacuum step lies 0.41 ± 0.05 V from that of the stack with no layer, for an unknown cause. So the zero of these shifts is unsure by about that much, and those from the blank were mostly more negative than the measured ones. This layer's mean shift is negative from the blank and positive from the stack with no layer, so the calculation doesn't show which way it moves a threshold.", "threshold_shift_of_all_cells_V": {"mean": -0.16, "standard_error": 0.075, "cells": 128, "mean_from_the_stack_with_no_layer": 0.25}, "r2SCAN": {"vacuum_step_hafnia_less_silica_eV": -0.859, "slab_gap_eV": 3.352, "highest_filled_state_shares": {"O": 0.94, "Si": 0.0, "Hf": 0.05, "Mg": 0.0, "Nb": 0.0}, "lowest_empty_state_shares": {"O": 0.3, "Si": 0.01, "Hf": 0.03, "Mg": 0.01, "Nb": 0.66}, "threshold_shift_V": -0.499, "largest_force_left_eV_per_angstrom": 0.099, "dopants": {"Mg": {"effective_coordination_number": 4.43, "oxygen_bond_angstrom": 2.019, "share_of_its_oxygens_on_Si": 0.21, "share_of_its_oxygens_on_Hf": 0.33}, "Nb": {"effective_coordination_number": 4.03, "oxygen_bond_angstrom": 1.891, "share_of_its_oxygens_on_Si": 0.2, "share_of_its_oxygens_on_Hf": 0.36}}, "Si_O_Si_bridges": 44, "oxygens_on_one_Si": 8, "O_O_bonds": 0}, "structure_from_the_learned_potentials": {"cell_angstrom": [10.5, 10.5, 30.0], "elements": "O Si O Si O O O Si Si Si Si O O O O O O O Si O O O O O O O O Si Si O O O Si Si Si Si O O O O O Si O Si Si O O Si O O O Si Si Si O O Si O O O O O O O O O O Si Si O O Si O O O O Hf O Hf O Hf O O O O O O O Hf O O O O Hf O Hf Hf Hf Hf Hf O O O O O O O O Hf Hf O O O O O O O O Hf Hf O O Hf O Hf O O Hf O Hf O Hf O O Hf O Hf O Hf Hf O Hf O O O Mg O Mg Nb Nb Nb O Nb O O O Mg O O O Nb Mg O O O O Mg O O O O O O Mg Nb O O", "tags": "111000110111011110001100110111010010110011110001111000000001000001000001122112111111121221121221221122221211112111222112122222222112112122121122111111111111111111111111111111111", "positions_angstrom": [[5.92, 4.102, 11.817], [9.637, 10.158, 16.272], [6.538, 2.531, 9.874], [8.991, 2.382, 6.411], [5.299, 9.043, 7.31], [9.316, 6.219, 5.325], [10.339, 1.17, 12.002], [9.383, 2.046, 11.077], [4.609, 7.704, 7.893], [1.053, 1.773, 15.09], [6.618, 2.654, 11.484], [2.364, 1.247, 10.926], [9.418, 9.768, 7.673], [10.215, 3.121, 10.263], [7.027, 5.533, 9.878], [2.296, 7.503, 10.819], [1.845, 4.409, 9.695], [3.86, 3.095, 8.199], [1.38, 1.75, 6.77], [6.755, 5.609, 5.318], [0.196, 9.891, 17.507], [4.547, 7.865, 9.508], [10.026, 8.776, 5.324], [5.055, 3.831, 6.059], [1.786, 1.393, 13.634], [8.663, 1.039, 10.013], [8.08, 2.36, 7.765], [3.934, 7.664, 11.005], [0.376, 4.611, 10.426], [0.556, 5.055, 11.92], [10.437, 7.407, 7.523], [5.891, 1.44, 12.239], [5.292, 5.45, 5.991], [2.692, 6.386, 6.342], [2.488, 0.631, 9.394], [8.342, 5.941, 8.951], [4.992, 6.469, 11.581], [9.75, 5.542, 9.647], [0.071, 2.704, 6.684], [8.96, 0.892, 5.707], [4.665, 9.844, 17.183], [1.389, 0.778, 12.179], [0.26, 3.222, 15.186], [1.244, 8.755, 10.648], [9.948, 10.167, 6.175], [8.339, 5.241, 7.51], [8.464, 3.611, 5.492], [7.502, 1.539, 9.005], [10.281, 8.41, 10.03], [9.512, 7.659, 12.961], [4.393, 5.026, 9.648], [4.161, 2.634, 6.677], [5.199, 0.071, 7.825], [8.218, 5.172, 5.891], [0.951, 0.298, 6.172], [2.693, 2.35, 6.005], [10.4, 7.28, 5.892], [2.547, 5.174, 7.435], [3.906, 0.121, 8.804], [1.74, 9.717, 9.465], [8.208, 7.57, 8.792], [5.4, 6.366, 7.358], [3.919, 6.022, 5.308], [6.625, 0.3, 8.533], [1.715, 1.569, 8.334], [1.381, 9.605, 12.093], [4.995, 1.237, 6.699], [9.597, 8.398, 8.523], [3.162, 4.442, 8.763], [3.12, 7.67, 7.236], [1.366, 6.71, 5.491], [5.634, 5.262, 10.651], [0.645, 7.764, 19.189], [1.817, 9.67, 24.688], [1.818, 6.172, 24.692], [8.388, 9.528, 20.899], [2.097, 4.4, 20.556], [1.816, 2.67, 24.688], [4.772, 5.892, 19.181], [4.5, 4.861, 14.557], [2.325, 0.969, 20.719], [3.534, 4.193, 18.855], [1.262, 1.13, 18.984], [4.481, 7.769, 15.052], [6.603, 1.332, 18.923], [4.222, 4.423, 22.678], [8.42, 6.024, 20.561], [9.472, 4.428, 22.677], [2.968, 7.921, 24.264], [5.659, 7.848, 18.945], [0.657, 9.66, 21.001], [9.476, 7.92, 22.679], [0.761, 6.107, 21.077], [2.965, 0.921, 24.261], [6.743, 0.923, 22.875], [9.977, 6.183, 19.303], [0.382, 9.67, 23.158], [5.633, 6.172, 23.163], [2.06, 8.015, 20.634], [7.176, 7.944, 20.484], [9.469, 0.927, 22.676], [1.497, 4.423, 22.874], [9.508, 9.674, 24.626], [9.506, 2.675, 24.628], [6.171, 4.406, 19.179], [9.51, 6.172, 24.634], [9.39, 8.779, 15.474], [8.567, 2.924, 20.45], [9.878, 9.432, 19.423], [7.313, 4.395, 20.827], [6.747, 4.424, 22.872], [0.642, 4.376, 19.148], [9.13, 0.788, 19.4], [9.464, 5.509, 17.468], [4.218, 0.922, 22.678], [7.069, 6.172, 24.691], [4.259, 9.673, 24.636], [8.599, 7.911, 18.994], [4.892, 2.568, 19.32], [8.214, 0.923, 24.26], [3.17, 9.63, 20.992], [4.259, 6.17, 24.631], [8.218, 7.921, 24.262], [1.502, 7.922, 22.872], [2.965, 4.42, 24.262], [7.066, 2.674, 24.689], [6.749, 7.921, 22.874], [5.629, 2.673, 23.162], [7.068, 9.671, 24.689], [7.533, 0.907, 20.679], [8.25, 0.271, 16.804], [5.63, 9.671, 23.163], [6.06, 2.598, 21.097], [6.0, 9.746, 20.916], [0.38, 2.673, 23.159], [2.309, 4.811, 16.293], [8.216, 4.423, 24.262], [1.494, 0.922, 22.871], [10.194, 2.476, 19.232], [0.382, 6.173, 23.162], [0.784, 2.64, 21.056], [7.168, 1.971, 16.974], [4.224, 7.928, 22.681], [4.256, 2.672, 24.63], [6.922, 9.091, 13.669], [2.979, 8.866, 14.038], [6.983, 7.964, 16.24], [0.417, 6.24, 13.347], [3.324, 5.981, 15.369], [5.325, 8.144, 16.81], [2.414, 10.27, 17.436], [5.183, 2.662, 17.262], [5.955, 0.269, 13.785], [9.053, 2.865, 17.518], [4.158, 8.64, 12.258], [10.382, 0.679, 15.255], [6.395, 4.609, 14.274], [6.571, 1.373, 15.092], [2.719, 8.904, 18.653], [3.297, 2.732, 20.821], [8.4, 7.61, 14.332], [3.299, 3.247, 16.915], [7.614, 3.8, 15.626], [9.477, 5.831, 14.815], [8.174, 2.714, 11.968], [2.273, 9.45, 15.874], [4.596, 9.653, 19.505], [2.162, 1.702, 16.308], [6.975, 6.389, 13.857], [4.353, 6.418, 17.208], [2.137, 6.866, 14.179], [3.739, 0.905, 19.08], [5.912, 6.21, 21.019], [5.552, 7.592, 13.295], [9.391, 4.343, 16.031], [4.288, 10.434, 14.216], [3.18, 6.286, 20.328]]}, "structure_after_r2SCAN": {"cell_angstrom": [10.5, 10.5, 30.0], "elements": "O Si O Si O O O Si Si Si Si O O O O O O O Si O O O O O O O O Si Si O O O Si Si Si Si O O O O O Si O Si Si O O Si O O O Si Si Si O O Si O O O O O O O O O O Si Si O O Si O O O O Hf O Hf O Hf O O O O O O O Hf O O O O Hf O Hf Hf Hf Hf Hf O O O O O O O O Hf Hf O O O O O O O O Hf Hf O O Hf O Hf O O Hf O Hf O Hf O O Hf O Hf O Hf Hf O Hf O O O Mg O Mg Nb Nb Nb O Nb O O O Mg O O O Nb Mg O O O O Mg O O O O O O Mg Nb O O", "tags": "111000110111011110001100110111010010110011110001111000000001000001000001122112111111121221121221221122221211112111222112122222222112112122121122111111111111111111111111111111111", "positions_angstrom": [[5.94, 4.095, 11.783], [9.694, 10.093, 15.97], [6.571, 2.608, 9.783], [8.991, 2.382, 6.411], [5.299, 9.043, 7.31], [9.316, 6.219, 5.325], [10.363, 1.172, 11.944], [9.378, 2.027, 11.034], [4.609, 7.704, 7.893], [1.099, 1.79, 14.924], [6.623, 2.65, 11.391], [2.384, 1.247, 10.871], [9.418, 9.768, 7.673], [10.162, 3.078, 10.14], [7.023, 5.552, 9.873], [2.275, 7.477, 10.782], [1.836, 4.376, 9.668], [3.86, 3.095, 8.199], [1.38, 1.75, 6.77], [6.755, 5.609, 5.318], [0.25, 9.758, 17.186], [4.556, 7.849, 9.49], [10.026, 8.776, 5.324], [5.055, 3.831, 6.059], [1.88, 1.427, 13.508], [8.627, 0.999, 10.014], [8.08, 2.36, 7.765], [3.909, 7.648, 10.957], [0.357, 4.544, 10.376], [0.544, 4.88, 11.891], [10.437, 7.407, 7.523], [5.851, 1.394, 11.993], [5.292, 5.45, 5.991], [2.692, 6.386, 6.342], [2.485, 0.612, 9.366], [8.342, 5.941, 8.951], [4.935, 6.44, 11.545], [9.749, 5.534, 9.642], [0.071, 2.704, 6.684], [8.96, 0.892, 5.707], [4.828, 9.711, 16.924], [1.416, 0.779, 12.109], [0.326, 3.239, 14.936], [1.24, 8.747, 10.621], [9.948, 10.167, 6.175], [8.339, 5.241, 7.51], [8.464, 3.611, 5.492], [7.504, 1.536, 8.988], [10.272, 8.431, 10.016], [9.625, 7.556, 12.645], [4.399, 5.022, 9.624], [4.161, 2.634, 6.677], [5.199, 0.071, 7.825], [8.218, 5.172, 5.891], [0.951, 0.298, 6.172], [2.693, 2.35, 6.005], [10.4, 7.28, 5.892], [2.547, 5.174, 7.435], [3.906, 0.121, 8.804], [1.742, 9.695, 9.428], [8.208, 7.57, 8.792], [5.4, 6.366, 7.358], [3.919, 6.022, 5.308], [6.625, 0.3, 8.533], [1.715, 1.569, 8.334], [1.406, 9.61, 12.044], [4.995, 1.237, 6.699], [9.597, 8.398, 8.523], [3.162, 4.442, 8.763], [3.12, 7.67, 7.236], [1.366, 6.71, 5.491], [5.632, 5.262, 10.629], [0.732, 7.629, 18.858], [1.916, 9.519, 24.334], [1.917, 6.021, 24.338], [8.484, 9.395, 20.576], [2.189, 4.258, 20.204], [1.914, 2.519, 24.334], [4.867, 5.751, 18.853], [4.558, 4.777, 14.324], [2.42, 0.82, 20.411], [3.624, 4.061, 18.528], [1.333, 0.942, 18.676], [4.559, 7.714, 14.814], [6.679, 1.201, 18.585], [4.321, 4.271, 22.324], [8.509, 5.885, 20.256], [9.57, 4.277, 22.323], [3.067, 7.77, 23.909], [5.778, 7.699, 18.63], [0.766, 9.522, 20.663], [9.574, 7.769, 22.325], [0.862, 5.95, 20.732], [3.063, 0.77, 23.906], [6.842, 0.772, 22.521], [10.07, 6.051, 19.01], [0.481, 9.519, 22.804], [5.732, 6.021, 22.808], [2.165, 7.884, 20.286], [7.286, 7.803, 20.162], [9.567, 0.776, 22.322], [1.596, 4.271, 22.52], [9.607, 9.523, 24.272], [9.605, 2.524, 24.274], [6.262, 4.26, 18.821], [9.609, 6.021, 24.28], [9.497, 8.774, 15.07], [8.666, 2.816, 20.083], [9.966, 9.302, 19.097], [7.388, 4.258, 20.475], [6.846, 4.272, 22.518], [0.73, 4.235, 18.805], [9.216, 0.66, 19.082], [9.464, 5.396, 17.217], [4.317, 0.771, 22.324], [7.168, 6.021, 24.337], [4.358, 9.522, 24.282], [8.69, 7.774, 18.684], [4.976, 2.426, 18.974], [8.312, 0.772, 23.906], [3.288, 9.487, 20.642], [4.358, 6.018, 24.277], [8.317, 7.77, 23.908], [1.601, 7.77, 22.518], [3.063, 4.269, 23.908], [7.165, 2.523, 24.335], [6.848, 7.77, 22.52], [5.728, 2.522, 22.808], [7.167, 9.52, 24.335], [7.619, 0.767, 20.336], [8.296, 0.141, 16.539], [5.729, 9.52, 22.809], [6.151, 2.459, 20.749], [6.095, 9.613, 20.568], [0.478, 2.521, 22.805], [2.358, 4.799, 16.028], [8.315, 4.272, 23.908], [1.592, 0.77, 22.517], [10.276, 2.345, 18.892], [0.48, 6.022, 22.808], [0.875, 2.488, 20.702], [7.246, 1.873, 16.654], [4.323, 7.776, 22.327], [4.355, 2.52, 24.276], [7.007, 9.048, 13.352], [3.059, 8.857, 13.862], [7.126, 7.839, 15.904], [0.517, 6.189, 13.205], [3.407, 5.935, 15.111], [5.484, 8.031, 16.537], [2.467, 10.214, 17.203], [5.259, 2.549, 16.924], [6.03, 0.205, 13.515], [9.121, 2.747, 17.177], [4.198, 8.686, 12.126], [10.416, 0.707, 15.039], [6.442, 4.586, 13.953], [6.756, 1.315, 14.749], [2.797, 8.772, 18.318], [3.391, 2.583, 20.479], [8.492, 7.548, 14.006], [3.407, 3.234, 16.585], [7.642, 3.771, 15.326], [9.52, 5.823, 14.588], [8.166, 2.697, 11.923], [2.345, 9.491, 15.592], [4.71, 9.525, 19.146], [2.188, 1.708, 16.141], [7.051, 6.35, 13.513], [4.48, 6.302, 16.904], [2.235, 6.86, 13.926], [3.807, 0.763, 18.73], [6.003, 6.051, 20.674], [5.629, 7.6, 13.118], [9.403, 4.288, 15.751], [4.4, 10.411, 14.073], [3.268, 6.152, 19.984]]}, "run_times": ["melt and quench of 2 cells with the learned potential PET-MAD, 64 runs (177 atoms): 2,523 to 6,088 s each on 4 vCPUs (AMD EPYC, Intel Xeon).", "r²SCAN relaxation, 128 runs (177 atoms): 108 to 919 s each on 16 vCPUs (AMD EPYC, Intel Xeon).", "HSE06 single point, 4 runs (177 atoms): 481 to 632 s each on 16 vCPUs (AMD EPYC)."]}